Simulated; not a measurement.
{"series": "A molecule breaks one of a surface atom's bonds (the etchant: HF; the proton's relay: NH₃; the surface: amorphous Si₃N₄ with 4.3 NH₂ and 4.3 NH per nm²; the site: 2; the bond: to *NH (a back bond); the atom's bonds to the solid: 3)", "what_changes": "the atom's end groups", "about": "These values are gathered from the members' own records, and the series may have further members that aren't given here. A pair of members is compared in the methods that have both. The methods disagree on it if two put it in opposite orders, each by more than any stated margin, and it's otherwise too close to tell if one is within that margin. Signs are counted likewise. A percentage is null where the mean size is within the margin. Agreement between methods doesn't show that they're right.", "quantities": [{"quantity": "the adsorption energy, in eV", "methods_and_checks": ["Plane-wave PAW DFT on slabs in VASP 6.6.1, with no zero-point terms. A learned potential proposed the structures, r²SCAN+rVV10 converged them, and any other method is a single point on those. Where 17 saddles from the same search were set against experiments, mostly for small molecules on silicon and metals, r²SCAN+rVV10's energy from the gas was off by 0.38 eV on average (70% of their mean size), and too low in 16. Against seven measured activation energies of eliminations from silanes, halodisilanes and germanes in the gas, r²SCAN+rVV10 with zero-point terms was off by 0.18 eV on average (8%), and missed our mark on the changes between like reactions (0.28 eV off, or about 100% of their mean size). On those molecules ωB97M-V (7%) and CCSD(T) (5%) met our marks. The highest step of one atom's removal didn't predict the measured activation energies of eight whole etches of Si and SiO₂, and missed our mark. Three of those, all by halogens or their atoms, had a stage for which no path to a stable product was found, and the other five were off by 0.8 eV on average (about 80%). These checks, and any counts of repeated searches, are from calculations in our DFT code, another code. The quickest 26 of 28 steps that were searched afresh in both codes had the same sort of outcome, though in one a search found only a part of the path. Their r²SCAN+rVV10 barriers and other energies differed by a mean 0.018 eV (under 2%), and by at most 0.05 eV but for two reaction energies (0.13 and 0.28 eV), whose searches probably found different products. The other 2 weren't compared. RPBE has no dispersion term, so can put a state that dispersion binds, as it does a large adsorbed molecule, far too high. The methods' agreement is therefore also counted without it."], "members": [{"member": "(NH₂)", "note": "Its own record lists a doubt. Its path starts with one bond already parted, for which no saddle was located. The bond may stay as a dative one, so this is an addition across it. In its adsorbed state a proton is shared or has passed to a base.", "r²SCAN+rVV10": -1.6, "HSE06-D3(BJ)": -1.52, "rev-vdW-DF2": -1.54, "RPBE": -0.68}, {"member": "F", "note": "Its own record lists a doubt. Its path starts with one bond already parted, for which no saddle was located. In its adsorbed complex a proton is shared or has passed to a base. Its path starts after some of the surface's atoms have changed their bonds, whose barrier wasn't calculated.", "r²SCAN+rVV10": -1.61, "HSE06-D3(BJ)": -1.54, "rev-vdW-DF2": -1.57, "RPBE": -0.85}], "agreement": {"margin": 0.03, "all methods but RPBE": {"on_each_member's_sign": {"agree": 2, "disagree": 0}, "on_each_pair's_order": {"agree": 0, "disagree": 0, "too_close_to_tell": 1}}, "all methods": {"on_each_member's_sign": {"agree": 2, "disagree": 0}, "on_each_pair's_order": {"agree": 0, "disagree": 0, "too_close_to_tell": 1}}, "HSE06-D3(BJ) against r²SCAN+rVV10": {"on_each_member's_sign": {"agree": 2, "disagree": 0}, "on_each_pair's_order": {"agree": 0, "disagree": 0, "too_close_to_tell": 1}, "mean_difference": 0.075, "mean_absolute_difference_as_percent_of_the_mean_size": 4.7, "mean_absolute_difference_in_changes_between_members_as_percent_of_their_mean_size": null}, "rev-vdW-DF2 against r²SCAN+rVV10": {"on_each_member's_sign": {"agree": 2, "disagree": 0}, "on_each_pair's_order": {"agree": 0, "disagree": 0, "too_close_to_tell": 1}, "mean_difference": 0.05, "mean_absolute_difference_as_percent_of_the_mean_size": 3.1, "mean_absolute_difference_in_changes_between_members_as_percent_of_their_mean_size": null}, "RPBE against r²SCAN+rVV10": {"on_each_member's_sign": {"agree": 2, "disagree": 0}, "on_each_pair's_order": {"agree": 0, "disagree": 0, "too_close_to_tell": 1}, "mean_difference": 0.84, "mean_absolute_difference_as_percent_of_the_mean_size": 52.3, "mean_absolute_difference_in_changes_between_members_as_percent_of_their_mean_size": null}}}]}